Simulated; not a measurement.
{"formula": "LaAu2GaAl", "space_group": "I-4m2", "property": "Mössbauer parameters", "of": {"nucleus": "197Au"}, "method": {"name": "r²SCAN", "program": "dft", "known_error": "Those of linear gold(I) were 11 to 38% too small, and those of square-planar gold(III) up to 1.9 mm/s off, most of all where the measured one is near zero."}, "notes": ["Spin–orbit coupling is left out, which can move the gradients at and beside Au. In our tests it moved some heavy elements' by next to nothing, and Bi's in Bi₂Se₃ by over half.", "Where the asymmetry is near 1, the signs and Vzz's axis say little.", "The line was fitted to shifts from −1.47 to +2.45 mm/s, so one outside that range may be further off."], "structure": {"cell": {"a": 4.347, "c": 11.135}, "sites": [["La", "2a", 0, 0, 0], ["Au", "4e", 0, 0, 0.3758], ["Ga", "2c", 0, 0.5, 0.25], ["Al", "2d", 0, 0.5, 0.75]], "relaxed_in": "r²SCAN", "starting_structure": "a calculated one from the Alexandria database"}, "values": {"sites": {"Au": {"isomer_shift_mm_per_s": null, "quadrupole_splitting_mm_per_s": 0.16, "Vzz_1e21_V_per_m2": 1.31, "asymmetry": 0.99}}}, "ground_state": {"method": "r²SCAN", "program": "dft", "energy_above_hull_meV_per_atom": 32, "magnetic_order": "none"}, "notes_on_the_results": {"notes": ["The parameters are for atoms at rest. Velocities are for the γ ray of 77.3 keV. The splitting has the sign of eQVzz, for the ground level's tabulated quadrupole moment Q of +547 mb (Stone, IAEA, INDC(NDS)-0833, 2021).", "At Au the isomer shift comes out as +4.91 mm/s.", "At Au, a coarser mesh of k-points changes the quadrupole splitting by 0.02 mm/s.", "At Au the asymmetry is so near 1 that the quadrupole splitting and Vzz have no sign.", "By Löwdin's projections in the DFT code, Au's d orbitals hold 9.55 electrons, and dxy + dx²−y² − (dxz + dyz)/2 − dz² is +0.02, with z along the axis of Vzz. These counts move charge from anions to cations, so they compare only between sites with like neighbours, and to about 0.03 electron. A positive imbalance makes Vzz more positive, but uneven p orbitals, which aren't counted, often outweigh it.", "The isomer shift is against a source in Pt, from the density at the nucleus by a straight line that is fitted to the measured shifts of 12 sites. It misses those by nearly a fifth of their range, so the shift isn't given as a value.", "The remaining notes are on the crystal's structure and ground state.", "The crystal lies 32 meV per atom above another structure of this formula, one from OQMD in space group P4/nmm."]}, "run_times": {"this_property": ["r²SCAN single point with electric field gradients (5 atoms, 4,000 k-points): 54 s on 4 vCPUs (Intel Xeon).", "r²SCAN single point with electric field gradients on a coarser k-mesh as a check (5 atoms, 1,944 k-points): 28 s on 4 vCPUs (Intel Xeon).", "r²SCAN single point (5 atoms, 864 k-points): 29 s on 4 vCPUs (Intel Xeon).", "Together these used 7.4 vCPU-minutes."]}}